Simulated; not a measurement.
{"material": "amorphous Ta₀.₇Y₀.₃O₂.₂ on GaN", "family": "amorphous insulators on GaN and silicon carbide", "design": {"channel": "GaN", "host": "Ta", "guest": "Y", "share": 0.3, "nitrogen": 0}, "what": "one cell of amorphous Ta₀.₇Y₀.₃O₂.₂", "formula": "Ta21Y9O66", "method": "Quenched from the melt with the learned potential PET-MAD, which also gave the vibrations, and relaxed with its cell in r²SCAN (our DFT code). The gap with vibrations is from one snapshot, so its difference from the gap at rest is noisy. A gap is at Γ. It passes over one filled level for every 20 anions, and up to as many empty ones that are spread over fewer than ten atoms. The optical permittivity is from r²SCAN in VASP.", "check_against_measurements": {"summary": "Barriers for holes were compared with 18 photoemission values from three groups, mostly of simple oxides on GaN. A change of insulator within one group's values was 0.63 eV off, against 1.03 eV for predicting no change, but among the metal oxides alone it was hardly better than predicting no change. Barriers for electrons failed the same check (1.6 eV off, no better than no change), and oxynitrides, the interface's own dipole and the other properties are unchecked.", "properties": {"barrier for holes": {"bar": "missed, with an error in a change of 0.63 eV, where 0.5 was allowed and predicting no change gives 1.03", "least_change_taken_as_resolved": "0.65 eV"}}, "failed": {"barrier for electrons": "an error in a change of 1.63 eV, against a bar of 0.50 and 1.60 for predicting no change"}}, "known_limit": "Against 12 measured cases on GaN and SiC, ten of this method's conduction edges were within about 0.8 eV, as often high as low. MgO's was about 3 eV too low, and that of an oxide of Al and Ti 1.5 eV too high. So a change in the barrier for electrons between insulators was no better than predicting none.", "caveats": ["By our own rule, a cell is partly crystallised if its cations' strongest Bragg peak is over half a perfect crystal's. Glassy ones have 0.15 to 0.4 of it, and some lie between.", "The hybrid's gaps of these glasses can miss those of real films by about 2 eV either way. Silica's is 9.9 eV against a measured 8.9 (Afanas'ev and Stesmans, 2000), and MgO's barriers on GaN are 2.3 eV for holes and 0.1 for electrons, against a measured 1.2 and 2.8 (Supardan and colleagues, 2019)."], "quench_ps": 14.1, "partly_crystallised": false, "density_g_cm3": 6.827, "optical_permittivity_zz": 3.889, "gap_ev": {"r2scan": 4.089, "hse06": 5.172, "dielectric_dependent_pbe0": 6.008, "dielectric_dependent_pbe0_with_vibrations": 5.793}, "cations": {"Ta": {"anions_around": 5.571, "median_bond_angstrom": 1.965}, "Y": {"anions_around": 7.333, "median_bond_angstrom": 2.359}}, "largest_force_left_ev_angstrom": 0.038, "structure_from_learned_potential": {"lattice_angstrom": [[11.127, 0.0, 0.0], [0.0, 11.127, 0.0], [0.0, 0.0, 11.127]], "sites_fractional": [["Ta", 0.9518, 0.5462, 0.5049], ["O", 0.2227, 0.8802, 0.5875], ["O", 0.7373, 0.348, 0.4657], ["O", 0.2083, 0.5536, 0.0479], ["Ta", 0.1514, 0.0249, 0.2352], ["Y", 0.6289, 0.4819, 0.3576], ["Y", 0.5472, 0.3105, 0.8715], ["Ta", 0.6259, 0.0261, 0.9875], ["O", 0.4294, 0.1089, 0.647], ["O", 0.9876, 0.3763, 0.3952], ["O", 0.6663, 0.6448, 0.2327], ["Ta", 0.0958, 0.6559, 0.1342], ["O", 0.0983, 0.835, 0.1851], ["O", 0.5574, 0.0618, 0.1523], ["O", 0.196, 0.283, 0.8304], ["Y", 0.3447, 0.2755, 0.394], ["Ta", 0.2935, 0.2066, 0.7006], ["O", 0.6561, 0.0289, 0.6168], ["Ta", 0.6921, 0.7327, 0.5837], ["O", 0.045, 0.9837, 0.3616], ["O", 0.7095, 0.7902, 0.4227], ["O", 0.379, 0.6208, 0.6966], ["O", 0.318, 0.7105, 0.4746], ["O", 0.6918, 0.254, 0.7034], ["O", 0.4986, 0.8365, 0.2512], ["Ta", 0.5257, 0.9816, 0.7207], ["O", 0.1511, 0.7709, 0.7771], ["O", 0.5046, 0.3112, 0.2559], ["Y", 0.6178, 0.1855, 0.513], ["Ta", 0.8178, 0.7177, 0.2912], ["Ta", 0.6315, 0.2282, 0.1949], ["O", 0.6353, 0.7131, 0.7527], ["O", 0.5065, 0.3492, 0.5086], ["O", 0.3191, 0.4681, 0.5265], ["Ta", 0.1182, 0.9294, 0.7204], ["Ta", 0.0782, 0.3433, 0.24], ["O", 0.059, 0.0476, 0.0912], ["Ta", 0.2925, 0.5613, 0.3806], ["O", 0.3124, 0.0327, 0.1437], ["O", 0.4604, 0.1032, 0.3816], ["Ta", 0.0363, 0.6461, 0.8135], ["O", 0.5814, 0.481, 0.7682], ["O", 0.8645, 0.1456, 0.4912], ["O", 0.9436, 0.7519, 0.4182], ["O", 0.2289, 0.4104, 0.3058], ["O", 0.182, 0.1883, 0.2842], ["Y", 0.8302, 0.0026, 0.7547], ["O", 0.204, 0.0674, 0.7764], ["O", 0.5168, 0.8368, 0.5896], ["O", 0.0349, 0.4953, 0.184], ["O", 0.5161, 0.1031, 0.8654], ["O", 0.5664, 0.5848, 0.5354], ["Y", 0.1392, 0.7992, 0.4057], ["O", 0.3854, 0.381, 0.9649], ["Y", 0.0761, 0.1478, 0.924], ["Ta", 0.4668, 0.4794, 0.6237], ["O", 0.2294, 0.231, 0.5565], ["O", 0.4059, 0.3346, 0.7259], ["O", 0.4159, 0.6632, 0.0817], ["O", 0.7099, 0.1425, 0.3254], ["O", 0.2131, 0.6643, 0.263], ["O", 0.0545, 0.7228, 0.9788], ["O", 0.932, 0.4079, 0.6191], ["O", 0.1047, 0.5807, 0.4469], ["O", 0.0037, 0.9578, 0.8589], ["Ta", 0.7054, 0.5939, 0.8437], ["O", 0.8289, 0.8832, 0.2414], ["Ta", 0.3629, 0.774, 0.6316], ["Ta", 0.424, 0.9857, 0.262], ["Ta", 0.8397, 0.325, 0.7317], ["O", 0.655, 0.9401, 0.8266], ["Ta", 0.2241, 0.4131, 0.9573], ["O", 0.9228, 0.1957, 0.8013], ["O", 0.8665, 0.6586, 0.8495], ["O", 0.8023, 0.85, 0.6313], ["Y", 0.8647, 0.9466, 0.4457], ["O", 0.6484, 0.2205, 0.0211], ["O", 0.1122, 0.5014, 0.8437], ["Y", 0.9409, 0.8847, 0.0656], ["O", 0.0093, 0.6354, 0.6484], ["O", 0.6483, 0.6252, 0.9924], ["O", 0.9943, 0.9691, 0.62], ["O", 0.3877, 0.8848, 0.766], ["O", 0.5777, 0.8687, 0.0266], ["O", 0.4417, 0.5418, 0.3199], ["Ta", 0.5516, 0.7261, 0.1201], ["O", 0.7428, 0.351, 0.2326], ["O", 0.7937, 0.6025, 0.5952], ["Ta", 0.8505, 0.2633, 0.3721], ["O", 0.793, 0.4287, 0.8524], ["O", 0.2749, 0.9361, 0.3389], ["O", 0.1343, 0.308, 0.0599], ["O", 0.9183, 0.6867, 0.1552], ["O", 0.9495, 0.2299, 0.2272], ["O", 0.7931, 0.0177, 0.9865], ["O", 0.8336, 0.5581, 0.3739]]}, "structure_after_r2scan": {"lattice_angstrom": [[10.822, -0.082, 0.071], [-0.082, 11.339, -0.202], [0.071, -0.202, 11.214]], "sites_fractional": [["Ta", 0.9478, 0.5248, 0.5058], ["O", 0.215, 0.8829, 0.5776], ["O", 0.7395, 0.3551, 0.4626], ["O", 0.2159, 0.5447, 0.0563], ["Ta", 0.1466, 0.0315, 0.2357], ["Y", 0.6312, 0.4857, 0.3552], ["Y", 0.5558, 0.3093, 0.8653], ["Ta", 0.6209, 0.0269, 0.9821], ["O", 0.4287, 0.1175, 0.6463], ["O", 0.9872, 0.3745, 0.3954], ["O", 0.6618, 0.6474, 0.2351], ["Ta", 0.1018, 0.6552, 0.1345], ["O", 0.1019, 0.8335, 0.1844], ["O", 0.5549, 0.0682, 0.1468], ["O", 0.1909, 0.2815, 0.8364], ["Y", 0.3399, 0.2817, 0.3972], ["Ta", 0.2886, 0.2122, 0.6997], ["O", 0.6494, 0.0213, 0.6017], ["Ta", 0.6922, 0.7265, 0.5889], ["O", 0.0356, 0.9927, 0.3586], ["O", 0.7086, 0.7867, 0.4324], ["O", 0.3755, 0.6185, 0.7021], ["O", 0.3122, 0.7086, 0.4845], ["O", 0.6905, 0.2484, 0.7014], ["O", 0.5045, 0.8493, 0.2524], ["Ta", 0.5187, 0.985, 0.7125], ["O", 0.1693, 0.7657, 0.7579], ["O", 0.4947, 0.3161, 0.2507], ["Y", 0.6166, 0.1851, 0.5116], ["Ta", 0.8189, 0.7224, 0.2909], ["Ta", 0.6257, 0.2357, 0.1879], ["O", 0.648, 0.7077, 0.7606], ["O", 0.5058, 0.3497, 0.5114], ["O", 0.3145, 0.4694, 0.5256], ["Ta", 0.1261, 0.9322, 0.7187], ["Ta", 0.0793, 0.347, 0.2328], ["O", 0.0536, 0.0415, 0.0918], ["Ta", 0.288, 0.5627, 0.3851], ["O", 0.3108, 0.0323, 0.1422], ["O", 0.4581, 0.1117, 0.3809], ["Ta", 0.0574, 0.6401, 0.8104], ["O", 0.5841, 0.4817, 0.7665], ["O", 0.8504, 0.1481, 0.4853], ["O", 0.9437, 0.7778, 0.4049], ["O", 0.2288, 0.4124, 0.3065], ["O", 0.1808, 0.1928, 0.2825], ["Y", 0.835, 0.9912, 0.7689], ["O", 0.1994, 0.0755, 0.7752], ["O", 0.5131, 0.823, 0.6108], ["O", 0.0353, 0.4945, 0.1851], ["O", 0.5135, 0.1042, 0.862], ["O", 0.5693, 0.5821, 0.5399], ["Y", 0.1421, 0.8083, 0.3974], ["O", 0.3979, 0.3785, 0.9695], ["Y", 0.0756, 0.1454, 0.932], ["Ta", 0.4649, 0.4793, 0.6266], ["O", 0.2222, 0.2351, 0.5587], ["O", 0.4008, 0.3417, 0.7281], ["O", 0.4172, 0.6724, 0.0884], ["O", 0.7009, 0.1522, 0.316], ["O", 0.2149, 0.6653, 0.2674], ["O", 0.0762, 0.717, 0.9778], ["O", 0.9313, 0.3903, 0.6227], ["O", 0.0928, 0.5847, 0.4428], ["O", 0.0101, 0.9402, 0.86], ["Ta", 0.7139, 0.5905, 0.8465], ["O", 0.809, 0.8717, 0.2214], ["Ta", 0.3458, 0.7672, 0.6436], ["Ta", 0.4254, 0.9937, 0.26], ["Ta", 0.8439, 0.3125, 0.7381], ["O", 0.6439, 0.9401, 0.8191], ["Ta", 0.2339, 0.4102, 0.9592], ["O", 0.9224, 0.1848, 0.8088], ["O", 0.8827, 0.6481, 0.8526], ["O", 0.8049, 0.8466, 0.6377], ["Y", 0.8585, 0.9484, 0.4634], ["O", 0.6494, 0.22, 0.0161], ["O", 0.1391, 0.5039, 0.8434], ["Y", 0.9442, 0.8731, 0.0629], ["O", 0.0201, 0.6031, 0.6536], ["O", 0.6566, 0.6329, 0.9942], ["O", 0.9955, 0.9793, 0.6287], ["O", 0.3642, 0.904, 0.7574], ["O", 0.5752, 0.8728, 0.024], ["O", 0.4414, 0.5459, 0.3249], ["Ta", 0.558, 0.7354, 0.1219], ["O", 0.7417, 0.3549, 0.2311], ["O", 0.8011, 0.6016, 0.5958], ["Ta", 0.8457, 0.2611, 0.3672], ["O", 0.7896, 0.4189, 0.8559], ["O", 0.2719, 0.9476, 0.3379], ["O", 0.1374, 0.3066, 0.0611], ["O", 0.9224, 0.6814, 0.1535], ["O", 0.9467, 0.2334, 0.2211], ["O", 0.7932, 0.0133, 0.9775], ["O", 0.8363, 0.5653, 0.376]]}, "run_times": ["r²SCAN and HSE06 on the channel's crystal in our DFT code (4 atoms): 11 s on 16 vCPUs (Intel Xeon).", "melt, quench and vibrations of the glass with PET-MAD, 6 runs (96 atoms): 1,650 to 1,811 s each on 4 vCPUs (AMD EPYC).", "r²SCAN relaxation of the glass in our DFT code, 6 runs (96 atoms): 253 to 549 s each on 16 vCPUs (AMD EPYC, Intel Xeon).", "levels of the glass in our DFT code, once with HSE06 and twice with dielectric-dependent PBE0, 6 runs (96 atoms): 205 to 773 s each on 16 vCPUs (AMD EPYC, Intel Xeon).", "melt and quench of the insulator on the channel with PET-MAD, 10 runs (273 atoms): 697 to 4,162 s each on 16 vCPUs (AMD EPYC, Intel Xeon).", "r²SCAN relaxation of the stack in our DFT code, 10 runs (363 atoms): 360 to 824 s each on 16 vCPUs (AMD EPYC, Intel Xeon)."]}